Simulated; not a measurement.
{"formula": "Tl2NiPd3Se6", "space_group": "P-3m1", "property": "orbital make-up of the electronic states", "method": {"name": "r²SCAN, with Löwdin's projections of the states", "program": "our DFT code", "known_error": "In our tests on 61 crystals, our DFT code and VASP agreed within 0.05 eV on a centre and 1 point on a share nine times in ten, but another choice of orbitals often changes a share by 10 to 60% of itself, and typically moves a centre by 0.1 eV, or by 0.3 for an early metal's d and 0.7 for a metal's p."}, "notes": ["Our DFT code projects the states on free atoms' orbitals, made orthogonal by Löwdin's method, and our own script averages over energy, so counts and shares are approximate.", "A shell's centre is the mean energy of the middle 80% of its filled states, over all its element's atoms, and its marks are the means around their 10% and 90% points. Its count includes its share of the bonds, so a formally empty shell has one too.", "Energies are from the valence-band top, and states are counted down to −12 eV, or −17 for Tl 6s, Tl 6p and Se 4p. A shell may have gaps between its marks, so its centre is a mean and needn't be a level. Weight in a distant band can pull a mark far out, and the centre too.", "The shares of the highest filled and the lowest empty state are means over any states that are degenerate with them. Those within 0.3 eV can differ, since a flatter band nearby can outweigh that state.", "The rest of the states lies in shells that aren't named, such as most elements' outer s, or in no orbital, as between the atoms. Most metals' empty p shells aren't projected on, so their neighbours' counts and shares take in part of that weight.", "These states are calculated without spin–orbit coupling, which would split Se 4p and Tl 6p."], "caution": "The crystal's structure or ground state is in some doubt; see the notes after the results.", "structure": {"cell": {"a": 7.26, "c": 5.997}, "sites": [["Tl", "2d", "1/3", "2/3", 0.3616], ["Ni", "1a", 0, 0, 0], ["Pd", "3e", 0.5, 0, 0], ["Se", "6i", 0.1626, 0.8374, 0.7882]], "relaxed_in": "r²SCAN", "starting_structure": "a calculated one from the Open Quantum Materials Database"}, "values": {"filled_shells": {"Tl 6s": {"electrons_per_atom": 1.8, "centre_eV": -5.23, "lower_mark_eV": -6.7, "upper_mark_eV": -1.1}, "Tl 6p": {"electrons_per_atom": 1.1, "centre_eV": null, "lower_mark_eV": null, "upper_mark_eV": -1.2}, "Ni 3d": {"electrons_per_atom": 8.6, "centre_eV": -2.6, "lower_mark_eV": -4.3, "upper_mark_eV": -1.4}, "Pd 4d": {"electrons_per_atom": 9.0, "centre_eV": -3.15, "lower_mark_eV": -5.0, "upper_mark_eV": -1.5}, "Se 4p": {"electrons_per_atom": 4.4, "centre_eV": -3.17, "lower_mark_eV": -5.6, "upper_mark_eV": -0.9}}, "shares_within_0.3_eV_of_the_valence_band_top_percent": {"Se 4p": 60, "Pd 4d": 16, "Tl 6s": 15, "Tl 6p": 3, "Ni 3d": 3, "the rest": 3}, "shares_within_0.3_eV_of_the_conduction_band_bottom_percent": {"Se 4p": 43, "Ni 3d": 24, "Tl 6p": 13, "Pd 4d": 11, "Tl 6s": 3, "the rest": 6}, "shares_of_the_highest_filled_state_percent": {"Se 4p": 63, "Pd 4d": 18, "Tl 6s": 16, "Tl 6p": 1, "the rest": 3}, "shares_of_the_lowest_empty_state_percent": {"Se 4p": 36, "Ni 3d": 32, "Tl 6p": 18, "Pd 4d": 5, "Tl 6s": 2, "the rest": 5}}, "ground_state": {"method": "r²SCAN", "program": "our DFT code", "energy_above_hull_meV_per_atom": 0, "magnetic_order": "none"}, "notes_on_the_results": {"notes": ["Part of Tl 6p lies far down, among the s bands, which pull its lower mark down to −12.9 eV, and can pull its centre too, which comes out at −4.04 eV, so neither is given as a value.", "The remaining notes are on the crystal's structure and ground state.", "Without spin–orbit coupling, a narrow gap in r²SCAN of a compound of Sb, Te, Hg or Tl can be too wide as well as too narrow."]}, "run_times": {"this_property": ["Our DFT code, r²SCAN single point with density of states (12 atoms, 5×5×5 k-mesh, 810-point k-mesh for the density of states): 39 s on 16 vCPUs (Intel Xeon)."]}}